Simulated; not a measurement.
{"material": "amorphous Ge₂₃Se₆₈Te₉", "nominal_atomic_percent": {"Ge": 23.0, "Se": 68.0, "Te": 9.0}, "how_its_cells_were_made": "A learned potential (a NEP) cooled 6 melts of about 100 atoms (starting temperature 1200 K) at 0.7 K/ps, under 0.3 GPa, and another, PET-MAD, annealed them. VASP, in r²SCAN+rVV10 without spin, then relaxed each glass's atoms and volume at 0 K. The melts were cooled under a load, which was chosen to bring six trial glasses near their measured densities. So fast a quench leaves more disorder than a real glass has, and the composition may really crystallise or unmix.", "cell": "Number 3 of 6. One cell's values scatter about the glass's.", "atoms_in_the_cell": {"Ge": 23, "Se": 68, "Te": 9}, "structure": {"method": "A learned potential's quench, last relaxed in r²SCAN+rVV10 by our DFT code.", "cubic_cell_side_angstrom": 14.608, "positions_angstrom": {"Ge": [[12.37, 1.03, 3.5], [6.27, 3.89, 9.91], [13.07, 7.98, 1.73], [13.98, 2.98, 6.36], [11.23, 9.17, 4.5], [14.19, 2.28, 0.57], [1.93, 8.33, 1.94], [8.07, 7.09, 3.62], [0.91, 8.23, 10.64], [6.26, 12.3, 7.24], [3.71, 11.65, 1.5], [14.33, 5.85, 8.16], [8.15, 0.09, 12.72], [9.16, 1.91, 4.7], [9.91, 10.83, 7.45], [5.17, 13.62, 14.27], [0.47, 11.78, 10.26], [0.04, 7.87, 5.06], [2.77, 12.19, 8.19], [12.11, 4.49, 12.89], [3.77, 5.91, 11.76], [9.6, 3.25, 11.59], [7.03, 0.22, 5.93]], "Se": [[4.46, 5.98, 0.88], [5.26, 7.61, 12.52], [7.95, 9.3, 13.48], [3.59, 3.21, 6.25], [12.64, 4.94, 6.79], [0.15, 2.19, 8.46], [7.89, 10.26, 11.3], [9.94, 10.04, 14.47], [7.04, 6.43, 5.65], [6.78, 1.88, 4.3], [2.32, 5.96, 1.86], [4.6, 10.69, 7.68], [10.14, 1.14, 2.69], [11.84, 6.87, 12.97], [12.86, 8.9, 6.24], [9.6, 10.76, 5.09], [9.76, 4.12, 5.28], [8.04, 4.98, 11.09], [3.85, 14.52, 3.4], [14.24, 4.24, 13.88], [9.31, 0.42, 6.53], [11.27, 6.82, 0.65], [7.88, 5.35, 1.95], [13.15, 0.4, 14.59], [0.72, 4.23, 9.57], [0.2, 8.74, 0.35], [13.55, 7.68, 9.43], [0.55, 14.38, 6.28], [3.86, 9.33, 1.04], [2.87, 14.05, 6.72], [13.45, 13.63, 2.77], [12.37, 10.06, 2.64], [6.89, 3.51, 7.65], [13.48, 13.51, 10.61], [13.92, 6.41, 3.34], [11.83, 12.17, 7.84], [2.66, 12.71, 10.53], [5.72, 14.55, 7.9], [5.3, 1.33, 0.15], [2.97, 8.76, 9.57], [11.73, 3.75, 10.65], [7.2, 9.07, 2.65], [10.13, 8.69, 8.5], [11.55, 12.27, 10.25], [1.7, 9.31, 4.12], [0.69, 11.07, 7.97], [5.73, 4.58, 2.37], [12.39, 1.23, 5.9], [6.67, 12.7, 4.94], [10.23, 3.42, 13.89], [3.34, 2.44, 11.45], [3.81, 4.0, 13.18], [2.02, 2.31, 0.97], [8.24, 12.16, 8.52], [5.54, 1.85, 10.92], [2.85, 12.4, 3.62], [14.56, 10.08, 11.8], [6.35, 13.22, 12.24], [4.52, 5.44, 9.54], [10.45, 6.99, 3.93], [10.22, 13.72, 13.28], [13.49, 3.0, 2.81], [8.81, 1.2, 10.68], [7.64, 1.38, 0.07], [2.91, 12.91, 14.24], [1.39, 6.69, 6.63], [6.02, 12.22, 1.37], [1.46, 6.43, 12.08]], "Te": [[1.71, 3.6, 4.85], [5.62, 9.73, 4.58], [9.39, 4.19, 7.79], [3.87, 9.64, 11.76], [7.83, 8.46, 9.54], [1.58, 1.1, 3.16], [13.9, 12.48, 5.05], [4.69, 7.24, 5.08], [9.6, 12.39, 0.73]]}}, "density": {"method": "The volume that VASP's r²SCAN+rVV10 gave after the learned potential's quench.", "known_error": "It was about 4% under the measured density in 32 chalcogenide glasses and films.", "g_per_cm3": 4.36}, "thermal_conductivity": {"method": "Calculated by the harmonic theory of Allen and Feldman, in r²SCAN+rVV10 without spin, by our plane-wave PAW DFT code. That relaxed the cell's atoms again at its volume, to 0.003 eV/Å, and found its force constants by perturbation theory, at 300 eV and Γ. They were interpolated to 4×4×4 wavevectors, with the long-ranged forces of the Born charges. A mode's diffusivity sums its couplings to the others by the heat flux, and we gave that sum's delta function a Gaussian's standard deviation of 0.37 meV, which is four spacings of the lower half of the modes. The modes have Bose–Einstein statistics, and the structure is frozen at every temperature. Anharmonicity, the long free paths of sound waves, any electrons' heat and a film's interfaces are left out.", "known_error": "It usually reads low, and it failed its check on changes. For about 35 chalcogenide glasses and films at room temperature, it gave a median of about 0.75 of the measured value, and 0.6 to 1.15 for eight in ten. Most bulk selenides read about 0.7, as did Ge₂Sb₂Te₅, the best-measured film, while one laboratory's films and two Te-rich glasses mostly read high. It followed the changes among bulk Ge–Ga–Se glasses, but among like tellurides it did worse than assuming none. Other temperatures are unchecked, and many such glasses soften or crystallise below 600 K.", "at_300_k_w_per_m_k": 0.124, "along_x_y_and_z_at_300_k_w_per_m_k": [0.149, 0.119, 0.105], "by_temperature_w_per_m_k": {"100 K": 0.112, "150 K": 0.119, "200 K": 0.122, "250 K": 0.123, "300 K": 0.124, "400 K": 0.125, "500 K": 0.126, "600 K": 0.126}}, "dielectric_response": {"method": "Perturbation theory in r²SCAN+rVV10 by our DFT code, on one shifted k-point, with the ions' part from the harmonic modes at Γ. One soft mode can dominate that part in a cell.", "known_error": "These weren't checked against measurements, and defect levels in a quenched cell's gap can inflate them. In 99 chalcogenide cells the electronic constant was a median 6% above that of a method in VASP, and the static one 9%.", "electronic_dielectric_constant": 7.09, "static_dielectric_constant": 9.62, "mean_born_charges_e": {"Ge": 2.37, "Se": -0.9, "Te": 0.75}}, "run_times": ["r²SCAN+rVV10 relaxation, perturbation theory with a field and Allen–Feldman sums in our DFT code (100 atoms): 1,302 s on 16 vCPUs (AMD EPYC)."]}